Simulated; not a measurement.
{"series": "the vacancy at site 189 in a stack of amorphous HfO₂ on amorphous SiO₂, and in stacks of the same bonding, by the share of Zr among Hf and Zr", "what_changes": "the share of Zr among Hf and Zr", "about": "These values are gathered from the members' own records, and the series may have further members that aren't given here. A pair of members is compared in the methods that have both. The methods disagree on it if two put it in opposite orders, each by more than any stated margin, and it's otherwise too close to tell if one is within that margin. Signs are counted likewise. A percentage is null where the mean size is within the margin. Agreement between methods doesn't show that they're right.", "quantities": [{"quantity": "the level +2/+1, in eV over the valence edge that each member names", "methods_and_checks": ["Plane-wave PAW DFT, with waves that fade out about a cutoff of 510 eV and end at 561, the one k-point (¼, ¼, ¼) and 0.01 eV of Gaussian smearing. The meta-GGA r²SCAN and the screened hybrid HSE06 each relaxed all the atoms, at a fixed lattice. Each cell is a periodic stack of 200 to 350 atoms or so, and a charge's images are corrected for in a model of layered dielectrics. Each charge has the lowest form that a search found near that site with the charge kept at the defect. Where a level lies outside the stack's gap, one of its charges is only metastable, and may lie several eV over a form that gives its carrier to the bands. A layer's band edges are calculated apart, in the same functional on a k-mesh, and lined up by the potential at its inner atoms. They are the bulk material's, and lack a thin layer's confinement, though a monolayer's are those of the lone sheet. A crystal's have r²SCAN's shift from spin–orbit coupling, which nothing else has, and a glass's lie in the tails of its bands. Against 10 measured levels of dangling bonds at Si and SiC under SiO₂, HSE06 was 0.58 eV off on average (28% of the gap). That failed our check, as it did no better between like cases than predicting no change. On Si its +1/0 levels were on average 0.31 eV too low (28%), and its 0/−1 levels 0.13 eV too high (12%). On SiC those of a C adatom over a second-layer C, which may not be the measured centre, were 2.01 eV too high (62%). Against 46 measured levels of main-group defects in bulk crystals, placed in the middle of such stacks' channels, HSE06 gave a value for 43, and was 0.13 eV off on average (7% of the gap). That missed our marks, but beat predicting no change between like cases. Against 24 measured levels of transition metals placed likewise, HSE06 was 0.18 eV off on average (13% of the gap). That passed our check. Against 9 measured levels in insulators, which are less surely assigned, HSE06 gave a value for 7, and was 0.54 eV off on average (8% of the insulator's calculated gap), mostly too low. That missed our marks, but beat predicting no change between like cases. Against 36 measured valence offsets at insulators, HSE06 was 0.73 eV off on average (36% of their size), mostly too low. That missed our marks, but beat predicting no change between like cases. HSE06's isotropic hyperfine couplings were a median of 22% from 9 measured ones. That missed our marks, but beat predicting no change between like cases. No vacancy was annealed. An ionic glass can close up around an ionised one, so charge +2 may reach lower forms, which would raise its levels. In two bulk cells of amorphous IGZO, anneals gained 0.5 to 0.9 eV, though much of that may have been the glass's own ageing."], "members": [{"member": "0%: a vacancy of O, 5.5 Å into the amorphous HfO₂ from interface 1, amorphous HfO₂ under amorphous SiO₂ (at O189, which was bonded to three Hf), from the valence edge of amorphous HfO₂", "HSE06": 3.72, "HISS": 4.26, "TASK": 3.23, "r²SCAN": 2.92}, {"member": "50%: a vacancy of O, 5.6 Å into the amorphous Hf₀.₅Zr₀.₅O₂ from interface 1, amorphous Hf₀.₅Zr₀.₅O₂ under amorphous SiO₂ (at O189, which was bonded to three Zr), from the valence edge of amorphous Hf₀.₅Zr₀.₅O₂", "note": "In HSE06's charge +2 and −1 the atoms that have moved or rebonded reach nearly or right across the cell, so that form may need its own periodic images. A cell of twice the area gave no check of it.", "HSE06": 4.12, "HISS": 4.7, "TASK": 3.68, "r²SCAN": 3.31}, {"member": "100%: a vacancy of O, 5.6 Å into the amorphous ZrO₂ from interface 1, amorphous ZrO₂ under amorphous SiO₂ (at O189, which was bonded to three Zr), from the valence edge of amorphous ZrO₂", "HSE06": 4.03, "HISS": 4.59, "TASK": 3.62, "r²SCAN": 3.25}], "agreement": {"margin": 0.05, "HISS against HSE06": {"on_each_member's_sign": {"agree": 3, "disagree": 0}, "on_each_pair's_order": {"agree": 3, "disagree": 0}, "mean_difference": 0.56, "mean_absolute_difference_as_percent_of_the_mean_size": 14.2, "mean_absolute_difference_in_changes_between_members_as_percent_of_their_mean_size": 10.0}, "TASK against HSE06": {"on_each_member's_sign": {"agree": 3, "disagree": 0}, "on_each_pair's_order": {"agree": 3, "disagree": 0}, "mean_difference": -0.447, "mean_absolute_difference_as_percent_of_the_mean_size": 11.3, "mean_absolute_difference_in_changes_between_members_as_percent_of_their_mean_size": 20.0}, "r²SCAN against HSE06": {"on_each_member's_sign": {"agree": 3, "disagree": 0}, "on_each_pair's_order": {"agree": 3, "disagree": 0}, "mean_difference": -0.797, "mean_absolute_difference_as_percent_of_the_mean_size": 20.1, "mean_absolute_difference_in_changes_between_members_as_percent_of_their_mean_size": 7.5}}}, {"quantity": "the level +1/0, in eV over the valence edge that each member names", "methods_and_checks": ["Plane-wave PAW DFT, with waves that fade out about a cutoff of 510 eV and end at 561, the one k-point (¼, ¼, ¼) and 0.01 eV of Gaussian smearing. The meta-GGA r²SCAN and the screened hybrid HSE06 each relaxed all the atoms, at a fixed lattice. Each cell is a periodic stack of 200 to 350 atoms or so, and a charge's images are corrected for in a model of layered dielectrics. Each charge has the lowest form that a search found near that site with the charge kept at the defect. Where a level lies outside the stack's gap, one of its charges is only metastable, and may lie several eV over a form that gives its carrier to the bands. A layer's band edges are calculated apart, in the same functional on a k-mesh, and lined up by the potential at its inner atoms. They are the bulk material's, and lack a thin layer's confinement, though a monolayer's are those of the lone sheet. A crystal's have r²SCAN's shift from spin–orbit coupling, which nothing else has, and a glass's lie in the tails of its bands. Against 10 measured levels of dangling bonds at Si and SiC under SiO₂, HSE06 was 0.58 eV off on average (28% of the gap). That failed our check, as it did no better between like cases than predicting no change. On Si its +1/0 levels were on average 0.31 eV too low (28%), and its 0/−1 levels 0.13 eV too high (12%). On SiC those of a C adatom over a second-layer C, which may not be the measured centre, were 2.01 eV too high (62%). Against 46 measured levels of main-group defects in bulk crystals, placed in the middle of such stacks' channels, HSE06 gave a value for 43, and was 0.13 eV off on average (7% of the gap). That missed our marks, but beat predicting no change between like cases. Against 24 measured levels of transition metals placed likewise, HSE06 was 0.18 eV off on average (13% of the gap). That passed our check. Against 9 measured levels in insulators, which are less surely assigned, HSE06 gave a value for 7, and was 0.54 eV off on average (8% of the insulator's calculated gap), mostly too low. That missed our marks, but beat predicting no change between like cases. Against 36 measured valence offsets at insulators, HSE06 was 0.73 eV off on average (36% of their size), mostly too low. That missed our marks, but beat predicting no change between like cases. HSE06's isotropic hyperfine couplings were a median of 22% from 9 measured ones. That missed our marks, but beat predicting no change between like cases. No vacancy was annealed. An ionic glass can close up around an ionised one, so charge +2 may reach lower forms, which would raise its levels. In two bulk cells of amorphous IGZO, anneals gained 0.5 to 0.9 eV, though much of that may have been the glass's own ageing."], "members": [{"member": "0%: a vacancy of O, 5.5 Å into the amorphous HfO₂ from interface 1, amorphous HfO₂ under amorphous SiO₂ (at O189, which was bonded to three Hf), from the valence edge of amorphous HfO₂", "HSE06": 4.35, "HISS": 4.97, "TASK": 4.1, "r²SCAN": 3.61}, {"member": "50%: a vacancy of O, 5.6 Å into the amorphous Hf₀.₅Zr₀.₅O₂ from interface 1, amorphous Hf₀.₅Zr₀.₅O₂ under amorphous SiO₂ (at O189, which was bonded to three Zr), from the valence edge of amorphous Hf₀.₅Zr₀.₅O₂", "note": "In HSE06's charge +2 and −1 the atoms that have moved or rebonded reach nearly or right across the cell, so that form may need its own periodic images. A cell of twice the area gave no check of it.", "HSE06": 4.36, "HISS": 4.97, "TASK": 3.87, "r²SCAN": 3.62}, {"member": "100%: a vacancy of O, 5.6 Å into the amorphous ZrO₂ from interface 1, amorphous ZrO₂ under amorphous SiO₂ (at O189, which was bonded to three Zr), from the valence edge of amorphous ZrO₂", "HSE06": 4.46, "HISS": 5.09, "TASK": 4.24, "r²SCAN": 3.74}], "agreement": {"margin": 0.05, "HISS against HSE06": {"on_each_member's_sign": {"agree": 3, "disagree": 0}, "on_each_pair's_order": {"agree": 2, "disagree": 0, "too_close_to_tell": 1}, "mean_difference": 0.62, "mean_absolute_difference_as_percent_of_the_mean_size": 14.1, "mean_absolute_difference_in_changes_between_members_as_percent_of_their_mean_size": 18.2}, "TASK against HSE06": {"on_each_member's_sign": {"agree": 3, "disagree": 0}, "on_each_pair's_order": {"agree": 2, "disagree": 0, "too_close_to_tell": 1}, "mean_difference": -0.32, "mean_absolute_difference_as_percent_of_the_mean_size": 7.3, "mean_absolute_difference_in_changes_between_members_as_percent_of_their_mean_size": 245.5}, "r²SCAN against HSE06": {"on_each_member's_sign": {"agree": 3, "disagree": 0}, "on_each_pair's_order": {"agree": 2, "disagree": 0, "too_close_to_tell": 1}, "mean_difference": -0.733, "mean_absolute_difference_as_percent_of_the_mean_size": 16.7, "mean_absolute_difference_in_changes_between_members_as_percent_of_their_mean_size": 18.2}}}, {"quantity": "the formation energy of charge +2, in eV, with atoms exchanged with their elements and the Fermi level at the valence edge that each member names", "methods_and_checks": ["Plane-wave PAW DFT, with waves that fade out about a cutoff of 510 eV and end at 561, the one k-point (¼, ¼, ¼) and 0.01 eV of Gaussian smearing. The meta-GGA r²SCAN and the screened hybrid HSE06 each relaxed all the atoms, at a fixed lattice. Each cell is a periodic stack of 200 to 350 atoms or so, and a charge's images are corrected for in a model of layered dielectrics. Each charge has the lowest form that a search found near that site with the charge kept at the defect. Where a level lies outside the stack's gap, one of its charges is only metastable, and may lie several eV over a form that gives its carrier to the bands. A layer's band edges are calculated apart, in the same functional on a k-mesh, and lined up by the potential at its inner atoms. They are the bulk material's, and lack a thin layer's confinement, though a monolayer's are those of the lone sheet. A crystal's have r²SCAN's shift from spin–orbit coupling, which nothing else has, and a glass's lie in the tails of its bands. Against 10 measured levels of dangling bonds at Si and SiC under SiO₂, HSE06 was 0.58 eV off on average (28% of the gap). That failed our check, as it did no better between like cases than predicting no change. On Si its +1/0 levels were on average 0.31 eV too low (28%), and its 0/−1 levels 0.13 eV too high (12%). On SiC those of a C adatom over a second-layer C, which may not be the measured centre, were 2.01 eV too high (62%). Against 46 measured levels of main-group defects in bulk crystals, placed in the middle of such stacks' channels, HSE06 gave a value for 43, and was 0.13 eV off on average (7% of the gap). That missed our marks, but beat predicting no change between like cases. Against 24 measured levels of transition metals placed likewise, HSE06 was 0.18 eV off on average (13% of the gap). That passed our check. Against 9 measured levels in insulators, which are less surely assigned, HSE06 gave a value for 7, and was 0.54 eV off on average (8% of the insulator's calculated gap), mostly too low. That missed our marks, but beat predicting no change between like cases. Against 36 measured valence offsets at insulators, HSE06 was 0.73 eV off on average (36% of their size), mostly too low. That missed our marks, but beat predicting no change between like cases. HSE06's isotropic hyperfine couplings were a median of 22% from 9 measured ones. That missed our marks, but beat predicting no change between like cases. No vacancy was annealed. An ionic glass can close up around an ionised one, so charge +2 may reach lower forms, which would raise its levels. In two bulk cells of amorphous IGZO, anneals gained 0.5 to 0.9 eV, though much of that may have been the glass's own ageing."], "members": [{"member": "0%: a vacancy of O, 5.5 Å into the amorphous HfO₂ from interface 1, amorphous HfO₂ under amorphous SiO₂ (at O189, which was bonded to three Hf), from the valence edge of amorphous HfO₂", "HSE06": -1.69, "HISS": -2.48, "r²SCAN": 0.07}, {"member": "50%: a vacancy of O, 5.6 Å into the amorphous Hf₀.₅Zr₀.₅O₂ from interface 1, amorphous Hf₀.₅Zr₀.₅O₂ under amorphous SiO₂ (at O189, which was bonded to three Zr), from the valence edge of amorphous Hf₀.₅Zr₀.₅O₂", "note": "In HSE06's charge +2 and −1 the atoms that have moved or rebonded reach nearly or right across the cell, so that form may need its own periodic images. A cell of twice the area gave no check of it.", "HSE06": -2.46, "HISS": -3.28}, {"member": "100%: a vacancy of O, 5.6 Å into the amorphous ZrO₂ from interface 1, amorphous ZrO₂ under amorphous SiO₂ (at O189, which was bonded to three Zr), from the valence edge of amorphous ZrO₂", "HSE06": -2.38, "HISS": -3.17, "r²SCAN": -0.71}]}, {"quantity": "the formation energy of charge +1, in eV, with atoms exchanged with their elements and the Fermi level at the valence edge that each member names", "methods_and_checks": ["Plane-wave PAW DFT, with waves that fade out about a cutoff of 510 eV and end at 561, the one k-point (¼, ¼, ¼) and 0.01 eV of Gaussian smearing. The meta-GGA r²SCAN and the screened hybrid HSE06 each relaxed all the atoms, at a fixed lattice. Each cell is a periodic stack of 200 to 350 atoms or so, and a charge's images are corrected for in a model of layered dielectrics. Each charge has the lowest form that a search found near that site with the charge kept at the defect. Where a level lies outside the stack's gap, one of its charges is only metastable, and may lie several eV over a form that gives its carrier to the bands. A layer's band edges are calculated apart, in the same functional on a k-mesh, and lined up by the potential at its inner atoms. They are the bulk material's, and lack a thin layer's confinement, though a monolayer's are those of the lone sheet. A crystal's have r²SCAN's shift from spin–orbit coupling, which nothing else has, and a glass's lie in the tails of its bands. Against 10 measured levels of dangling bonds at Si and SiC under SiO₂, HSE06 was 0.58 eV off on average (28% of the gap). That failed our check, as it did no better between like cases than predicting no change. On Si its +1/0 levels were on average 0.31 eV too low (28%), and its 0/−1 levels 0.13 eV too high (12%). On SiC those of a C adatom over a second-layer C, which may not be the measured centre, were 2.01 eV too high (62%). Against 46 measured levels of main-group defects in bulk crystals, placed in the middle of such stacks' channels, HSE06 gave a value for 43, and was 0.13 eV off on average (7% of the gap). That missed our marks, but beat predicting no change between like cases. Against 24 measured levels of transition metals placed likewise, HSE06 was 0.18 eV off on average (13% of the gap). That passed our check. Against 9 measured levels in insulators, which are less surely assigned, HSE06 gave a value for 7, and was 0.54 eV off on average (8% of the insulator's calculated gap), mostly too low. That missed our marks, but beat predicting no change between like cases. Against 36 measured valence offsets at insulators, HSE06 was 0.73 eV off on average (36% of their size), mostly too low. That missed our marks, but beat predicting no change between like cases. HSE06's isotropic hyperfine couplings were a median of 22% from 9 measured ones. That missed our marks, but beat predicting no change between like cases. No vacancy was annealed. An ionic glass can close up around an ionised one, so charge +2 may reach lower forms, which would raise its levels. In two bulk cells of amorphous IGZO, anneals gained 0.5 to 0.9 eV, though much of that may have been the glass's own ageing."], "members": [{"member": "0%: a vacancy of O, 5.5 Å into the amorphous HfO₂ from interface 1, amorphous HfO₂ under amorphous SiO₂ (at O189, which was bonded to three Hf), from the valence edge of amorphous HfO₂", "HSE06": 2.03, "HISS": 1.78, "r²SCAN": 3.0}, {"member": "50%: a vacancy of O, 5.6 Å into the amorphous Hf₀.₅Zr₀.₅O₂ from interface 1, amorphous Hf₀.₅Zr₀.₅O₂ under amorphous SiO₂ (at O189, which was bonded to three Zr), from the valence edge of amorphous Hf₀.₅Zr₀.₅O₂", "note": "In HSE06's charge +2 and −1 the atoms that have moved or rebonded reach nearly or right across the cell, so that form may need its own periodic images. A cell of twice the area gave no check of it.", "HSE06": 1.66, "HISS": 1.42, "r²SCAN": 2.54}, {"member": "100%: a vacancy of O, 5.6 Å into the amorphous ZrO₂ from interface 1, amorphous ZrO₂ under amorphous SiO₂ (at O189, which was bonded to three Zr), from the valence edge of amorphous ZrO₂", "HSE06": 1.65, "HISS": 1.42, "r²SCAN": 2.54}], "agreement": {"margin": 0.05, "all methods": {"on_each_member's_sign": {"agree": 3, "disagree": 0}, "on_each_pair's_order": {"agree": 2, "disagree": 0, "too_close_to_tell": 1}}, "HISS against HSE06": {"on_each_member's_sign": {"agree": 3, "disagree": 0}, "on_each_pair's_order": {"agree": 2, "disagree": 0, "too_close_to_tell": 1}, "mean_difference": -0.24, "mean_absolute_difference_as_percent_of_the_mean_size": 13.5, "mean_absolute_difference_in_changes_between_members_as_percent_of_their_mean_size": 5.3}, "r²SCAN against HSE06": {"on_each_member's_sign": {"agree": 3, "disagree": 0}, "on_each_pair's_order": {"agree": 2, "disagree": 0, "too_close_to_tell": 1}, "mean_difference": 0.913, "mean_absolute_difference_as_percent_of_the_mean_size": 51.3, "mean_absolute_difference_in_changes_between_members_as_percent_of_their_mean_size": 23.7}}}, {"quantity": "the formation energy of charge 0, in eV, with atoms exchanged with their elements", "methods_and_checks": ["Plane-wave PAW DFT, with waves that fade out about a cutoff of 510 eV and end at 561, the one k-point (¼, ¼, ¼) and 0.01 eV of Gaussian smearing. The meta-GGA r²SCAN and the screened hybrid HSE06 each relaxed all the atoms, at a fixed lattice. Each cell is a periodic stack of 200 to 350 atoms or so, and a charge's images are corrected for in a model of layered dielectrics. Each charge has the lowest form that a search found near that site with the charge kept at the defect. Where a level lies outside the stack's gap, one of its charges is only metastable, and may lie several eV over a form that gives its carrier to the bands. A layer's band edges are calculated apart, in the same functional on a k-mesh, and lined up by the potential at its inner atoms. They are the bulk material's, and lack a thin layer's confinement, though a monolayer's are those of the lone sheet. A crystal's have r²SCAN's shift from spin–orbit coupling, which nothing else has, and a glass's lie in the tails of its bands. Against 10 measured levels of dangling bonds at Si and SiC under SiO₂, HSE06 was 0.58 eV off on average (28% of the gap). That failed our check, as it did no better between like cases than predicting no change. On Si its +1/0 levels were on average 0.31 eV too low (28%), and its 0/−1 levels 0.13 eV too high (12%). On SiC those of a C adatom over a second-layer C, which may not be the measured centre, were 2.01 eV too high (62%). Against 46 measured levels of main-group defects in bulk crystals, placed in the middle of such stacks' channels, HSE06 gave a value for 43, and was 0.13 eV off on average (7% of the gap). That missed our marks, but beat predicting no change between like cases. Against 24 measured levels of transition metals placed likewise, HSE06 was 0.18 eV off on average (13% of the gap). That passed our check. Against 9 measured levels in insulators, which are less surely assigned, HSE06 gave a value for 7, and was 0.54 eV off on average (8% of the insulator's calculated gap), mostly too low. That missed our marks, but beat predicting no change between like cases. Against 36 measured valence offsets at insulators, HSE06 was 0.73 eV off on average (36% of their size), mostly too low. That missed our marks, but beat predicting no change between like cases. HSE06's isotropic hyperfine couplings were a median of 22% from 9 measured ones. That missed our marks, but beat predicting no change between like cases. No vacancy was annealed. An ionic glass can close up around an ionised one, so charge +2 may reach lower forms, which would raise its levels. In two bulk cells of amorphous IGZO, anneals gained 0.5 to 0.9 eV, though much of that may have been the glass's own ageing."], "members": [{"member": "0%: a vacancy of O, 5.5 Å into the amorphous HfO₂ from interface 1, amorphous HfO₂ under amorphous SiO₂ (at O189, which was bonded to three Hf), from the valence edge of amorphous HfO₂", "HSE06": 6.38, "HISS": 6.75, "r²SCAN": 6.61}, {"member": "50%: a vacancy of O, 5.6 Å into the amorphous Hf₀.₅Zr₀.₅O₂ from interface 1, amorphous Hf₀.₅Zr₀.₅O₂ under amorphous SiO₂ (at O189, which was bonded to three Zr), from the valence edge of amorphous Hf₀.₅Zr₀.₅O₂", "note": "In HSE06's charge +2 and −1 the atoms that have moved or rebonded reach nearly or right across the cell, so that form may need its own periodic images. A cell of twice the area gave no check of it.", "HSE06": 6.01, "HISS": 6.39, "r²SCAN": 6.16}, {"member": "100%: a vacancy of O, 5.6 Å into the amorphous ZrO₂ from interface 1, amorphous ZrO₂ under amorphous SiO₂ (at O189, which was bonded to three Zr), from the valence edge of amorphous ZrO₂", "HSE06": 6.11, "HISS": 6.5, "r²SCAN": 6.27}], "agreement": {"margin": 0.05, "all methods": {"on_each_member's_sign": {"agree": 3, "disagree": 0}, "on_each_pair's_order": {"agree": 3, "disagree": 0}}, "HISS against HSE06": {"on_each_member's_sign": {"agree": 3, "disagree": 0}, "on_each_pair's_order": {"agree": 3, "disagree": 0}, "mean_difference": 0.38, "mean_absolute_difference_as_percent_of_the_mean_size": 6.2, "mean_absolute_difference_in_changes_between_members_as_percent_of_their_mean_size": 5.4}, "r²SCAN against HSE06": {"on_each_member's_sign": {"agree": 3, "disagree": 0}, "on_each_pair's_order": {"agree": 3, "disagree": 0}, "mean_difference": 0.18, "mean_absolute_difference_as_percent_of_the_mean_size": 2.9, "mean_absolute_difference_in_changes_between_members_as_percent_of_their_mean_size": 21.6}}}]}